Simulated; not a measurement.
{"step": "(CH3)3CN* → CH3C(CH2)(CH3)N* + H*", "face": "hexagonal MoSi₂(10-11)", "about": "Part of a network of reactions for the thermal atomic layer deposition of MoSi2 on itself. The slab was cut from the crystal at rev-vdW-DF2's lattice (a = 4.612, c = 6.600 Å), and is 6.8 Å thick, with its lowest 45% of atoms held and Si outermost. In rev-vdW-DF2 it had the lowest surface energy, by only 0.7%, of 24 endings of 6 low-index faces that aren't polar, each in its smallest cell, at chemical potentials midway between those of the film's equilibria with its two neighbouring solids. In rev-vdW-DF2's tests of this slab with Cl, CO and an adatom, a finer k-mesh than the energies' moved an energy of adsorption by up to 0.02 eV (1.5%), a wider cell (where the site was the same) by 0.02 eV (1.3%), and more held layers by 0.03 eV (2.0%), where the percentages are of those energies' mean size. The solid MoSi2 of a cycle's reactions is the usual form, against which this one's static energy is +0.028 eV an atom in rev-vdW-DF2. The film is taken to be this form of the crystal, though it may grow in another, or be amorphous.", "method": "Plane-wave PAW DFT in our DFT code. rev-vdW-DF2 made the structures and vibrations, from starts that learned potentials proposed, and r²SCAN+rVV10, optB88-vdW and RPBE are single points on those structures. optB88-vdW is close kin to rev-vdW-DF2, so their agreement shows little, and RPBE has no dispersion, so it binds large fragments too weakly. A star marks what is adsorbed. Each fragment is alone in its cell on a clean face, where a film that grows is crowded and rough. Energies are electronic, with no zero-point energy unless they say so. The slab is Mo18Si42, with its lowest 27 atoms held, in a cell of 1.07 nm² by 25 Å, with a dipole correction. Its k-mesh is 2×2 shifted for structures and 3×3 for energies, which are extrapolated from a Gaussian smearing of 0.2 eV. Each energy had a search for lower electronic states. rev-vdW-DF2's also tested for a magnet, and the other methods have spin only where it found one. Wavenumbers are with the slab held still, so by the reduced mass the stretch of a bond to one of its atoms is too low, by up to about half where that atom is much the lighter. Reactants and products are each at their lowest found, and apart, from runs that aren't among those timed here. Atoms count as bonded within 1.22 times the sum of their covalent radii plus 0.1 Å, and hollows of different stacking aren't told apart.", "search": "The learned potential PET-MAD began 18 scans and 40 guesses with the bonds half made, and refined the lowest, which it also tried at 24 other places. Another learned potential climbed from 32 copies of the lowest tops. DFT tried 3 of the lowest paths, and a lower one may exist. Moves between sites and conformers are taken to be faster than the step. One calculator jumped between all these structures, which is the likely cause of any warning on its trajectory's energy.", "known_errors": ["Against 15 barriers of small molecules on Ru, Rh, Ir and NiAl, derived from measurements (three are those of functionals that match molecular beams, one of them RPBE), the mean absolute error was 0.41 eV (46% of the mean size) in rev-vdW-DF2, 0.50 (55%) in r²SCAN+rVV10, 0.35 (39%) in optB88-vdW and 0.16 (18%) in RPBE. On average rev-vdW-DF2 put the 7 from the gas 0.56 eV (77%) too low, the 5 splittings on the surface 0.29 eV (31%) too low and the 3 recombinations 0.28 eV (22%) too high. In rev-vdW-DF2, 29 differences between them of over 0.2 eV (0.87 on average) were 58% off, and 86% had the right sign. So rev-vdW-DF2 missed our pass mark (0.2 eV and 25%, with differences under 50% off and 85% right in sign). RPBE met it. Trends between faces are barely tested. No measured case had a halogen, a precursor or a large ligand, or was on Mo or a silicide.", "A random 162 steps were searched again on PET-MAD alone, about three times as hard and from another seed. In rev-vdW-DF2 its top was over 0.1 eV lower (about 14% of a typical barrier) in 24, and that much higher in 11. Only 10 of the lower ones were converged saddles that lead to the products, and those were at most 0.5 eV lower.", "As a test of the program alone, VASP made r²SCAN+rVV10 single points on the same structures for 1099 steps of smaller fragments without spin. Its barriers differed from our DFT code's by a mean 0.004 eV (0.6% of their mean size), and by at most 0.03."], "outcome": "The top is a saddle that was converged on DFT's forces, with a negative curvature along its mode. DFT relaxations from its two sides gave the structures before and after it. Those could stop at 0.05 eV/Å, so either may be a shelf and no true minimum.", "top_above_the_reactants_eV": {"rev-vdW-DF2": 1.72, "r²SCAN+rVV10": 1.76, "optB88-vdW": 1.82, "RPBE": 2.03, "range": "0.31 eV, 17% of their mean size (0.10 eV without RPBE)"}, "reaction_energy_eV": {"rev-vdW-DF2": 0.22, "r²SCAN+rVV10": 0.11, "optB88-vdW": 0.25, "RPBE": 0.37, "range": "0.26 eV, 109% of their mean size (0.14 eV without RPBE)", "signs": "agree"}, "rates": {"about": "By transition-state theory, at kT/h over the highest in free energy of the top and the two sides, with no tunnelling, diffusion or count of equivalent paths. Where two fragments meet, a constant is per site, and is to be multiplied by both coverages. The adsorbate's atoms vibrate harmonically on a rigid slab, with imaginary modes and those under 50 cm⁻¹ raised to that, which understates the entropy of what is loosely bound.", "°C": [200, 300, 400], "forward": {"rev-vdW-DF2_zero_point_change_to_the_top_eV": -0.17, "rev-vdW-DF2_prefactor_over_the_top_at_300_°C_per_s": "1.6e+12", "log10_rate_constant_per_s": {"rev-vdW-DF2": [-4.4, -1.4, 0.6], "r²SCAN+rVV10": [-4.7, -1.8, 0.4], "optB88-vdW": [-5.4, -2.3, -0.1], "RPBE": [-7.6, -4.1, -1.7], "range": [3.2, 2.7, 2.3], "range_without_RPBE": [1.0, 0.9, 0.7]}}, "backward": {"rev-vdW-DF2_zero_point_change_to_the_top_eV": -0.05, "rev-vdW-DF2_prefactor_over_the_top_at_300_°C_per_s": "1.0e+13", "log10_rate_constant_per_s": {"rev-vdW-DF2": [-2.6, 0.2, 2.1], "r²SCAN+rVV10": [-4.1, -1.1, 1.1], "optB88-vdW": [-3.2, -0.4, 1.7], "RPBE": [-4.2, -1.1, 1.0], "range": [1.6, 1.3, 1.1], "range_without_RPBE": [1.5, 1.3, 1.0]}}}, "in_rev-vdW-DF2": {"apart": {"(CH3)3CN*": "N to 1 Mo and 2 Si", "CH3C(CH2)(CH3)N*": "C to 1 Si; N to 1 Mo and 1 Si", "H*": "H to 1 Mo and 1 Si"}, "along_the_path": {"before": {"eV_against_the_top_on_the_structures_mesh": -1.72, "parting_C1–H4_Å": 1.1, "bonded": "N to 1 Mo and 2 Si"}, "top": {"eV_against_the_top_on_the_structures_mesh": 0.0, "parting_C1–H4_Å": 1.64, "bonded": "C to 1 Mo; H to 2 Mo; N to 1 Mo and 2 Si"}, "after": {"eV_against_the_top_on_the_structures_mesh": -0.89, "parting_C1–H4_Å": 2.37, "bonded": "C to 1 Si; H to 2 Mo; N to 1 Mo and 2 Si"}}, "at_the_top": {"bonds_to_the_slab_Å": {"C1–Mo(s)": [2.41], "H4–Mo(s)": [1.85, 2.17], "N14–Si(s)": [1.83, 1.86], "N14–Mo(s)": [2.26]}, "own_bonds_Å": {"C1–C5": 1.53, "C5–C6": 1.53, "C5–C10": 1.53, "C5–N14": 1.52}, "bader_charge_e": -1.74, "bader_charges_e": {"C1": -0.25, "C5": 0.32, "C6": 0.01, "C10": 0.01, "N14": -1.7}, "work_function_eV": {"clean": 5.07, "with_it": 4.27}, "d_band_centre_of_the_bonded_atoms_when_clean_eV": -0.19, "largest_move_of_a_slab_atom_Å": 1.24, "wavenumbers_cm-1": "935i 91 126 153 230 249 260 302 356 395 412 505 517 639 668 791 798 874 908 949 974 1014 1033 1122 1196 1233 1343 1347 1366 1418 1423 1437 1448 1458 2890 2928 2935 2963 2999 3004 3009 3013", "structure_Å": "C1 0.00 0.00 1.02; H2 -0.95 0.52 1.20; H3 -0.10 -1.04 1.36; H4 0.72 -0.77 -0.23; C5 1.14 0.75 1.70; C6 2.08 -0.16 2.49; H7 2.97 0.39 2.83; H8 2.41 -1.02 1.89; H9 1.55 -0.56 3.37; C10 0.61 1.83 2.65; H11 0.11 1.34 3.50; H12 1.43 2.46 3.03; H13 -0.12 2.48 2.15; N14 1.89 1.37 0.53; Mo(s) 0.53 0.80 -1.19; Mo(s) 1.92 -1.96 -1.60; Si(s) 3.00 0.33 -0.55; Si(s) 1.81 3.15 0.10"}}, "notes_on_the_results": {"doubts": ["The top moves an atom of the slab by 1.24 Å, so it doesn't simply lie on the face as that was cut."]}, "run_times": ["a search for a fragment's poses with the learned potential PET-MAD (74 atoms): 861 s on 16 vCPUs (Intel Xeon).", "a search for a step's saddles with the learned potential PET-MAD (74 atoms): 1,606 s on 16 vCPUs (Intel Xeon).", "rev-vdW-DF2 search for a saddle and its ends in our DFT code, with the learned potential PET-MAD choosing the steps (74 atoms): 1,174 s on 16 vCPUs (Intel Xeon).", "rev-vdW-DF2 relaxation of a slab in our DFT code (60 atoms): 35 s on 16 vCPUs (Intel Xeon).", "rev-vdW-DF2 single point on a slab in our DFT code, with a search for lower electronic states, 3 runs (60 to 74 atoms): 21 to 159 s each on 16 vCPUs (AMD EPYC, Intel Xeon).", "r²SCAN+rVV10 single point on a slab in our DFT code, with a search for lower electronic states, 2 runs (60 to 74 atoms): 74 to 94 s each on 16 vCPUs (AMD EPYC, Intel Xeon).", "optB88-vdW single point on a slab in our DFT code, with a search for lower electronic states, 2 runs (60 to 74 atoms): 38 to 94 s each on 16 vCPUs (Intel Xeon).", "RPBE single point on a slab in our DFT code, with a search for lower electronic states, 2 runs (60 to 74 atoms): 22 to 33 s each on 16 vCPUs (AMD EPYC, Intel Xeon).", "searches for saddles and their ends with a learned potential, and not DFT (74 atoms): 29 s on one shared H100.", "rev-vdW-DF2 force constants of an adsorbate by finite differences in our DFT code, 3 runs (74 atoms): 294 to 344 s each on 16 vCPUs (AMD EPYC)."]}